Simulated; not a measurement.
{"formula": "Ba2AgAs", "space_group": "Fm-3m", "property": "lattice thermal conductivity", "of": {"temperature_K": 300}, "method": {"name": "the phonons' Boltzmann equation with three-phonon, four-phonon and isotope scattering, and wave-like tunnelling between branches, on forces from r²SCAN+rVV10", "program": "The DFT code, phono3py 4.13 and FourPhonon 1.3, with our own scripts for the force constants", "known_error": "In our test of r²SCAN near 300 K on 44 crystals that are bonded in three dimensions, it lay typically 13% above single crystals' measured values and 50% above polycrystals', and one in ten was off by a factor of 2."}, "notes": ["The crystal is taken as perfectly ordered, and any mixing of its elements on one kind of site, as in a solid solution, would usually lower the conductivity, and greatly if their masses differ widely.", "The conductivity is a mean over directions, for the perfect lattice as it is at 0 K, whether or not that survives to this temperature.", "The force constants were fitted to the forces in 72 randomly displaced supercells, with Born charges found by perturbation theory with r²SCAN.", "The strongest bonds set the cubic forces' share, which says little of a loosely held atom.", "The carriers' medians are weighted by the heat that each mode carries, and that of the free path needn't be the product of the other two. These medians follow whichever modes still carry the heat, so more scattering can raise them.", "Branches are counted from the lowest at each wavevector.", "The phonons' mesh has 3,375 wavevectors, and a listed mode's share of the heat is that of all its equivalent wavevectors together. The modes nearest Γ also stand for the longer waves that the mesh misses, so their shares, and those of the lowest frequencies, depend on the mesh.", "Tunnelling between branches is in the conductivity, and is left out of the shares of the heat and of the medians.", "Wavevectors q are in the reciprocal axes of the conventional cell."], "caution": "The crystal's structure or ground state is in some doubt; see the notes after the results.", "structure": {"cell": {"a": 7.969}, "sites": [["Ba", "8c", 0.25, 0.25, 0.25], ["Ag", "4a", 0, 0, 0], ["As", "4b", 0.5, 0.5, 0.5]], "relaxed_in": "r²SCAN+rVV10", "starting_structure": "a calculated one from the Alexandria database"}, "values": {"conductivity_W_per_m_K": 1.1, "isotopically_pure_conductivity_W_per_m_K": 1.1, "conductivity_in_100_nm_grains_W_per_m_K": 0.91, "frequency_below_which_heat_is_carried_in_100_nm_grains_cm-1": {"50%": 54, "90%": 98}, "percent_of_heat_by_the_lowest_three_branches_in_100_nm_grains": 48, "lattice_thermal_diffusivity_mm2_per_s": 0.83, "isochoric_heat_capacity_MJ_per_m3_K": 1.29, "heat_carriers": {"median_free_path_nm": 5.0, "median_speed_km_per_s": 1.4, "median_lifetime_ps": 4.5, "percent_of_heat_capacity_that_carries_half_the_heat": 4.5}, "frequency_below_which_heat_is_carried_cm-1": {"50%": 44, "90%": 90}, "percent_of_heat_by_frequency_cm-1": {"0 to 20": 21, "20 to 40": 24, "40 to 60": 18, "60 to 80": 20, "80 to 100": 9, "100 to 120": 6, "over 120": 2}, "percent_of_heat_by_branch": {"1": 15, "2": 17, "3": 23, "4": 7, "5": 13, "6": 7, "7 to 12": 17}, "modes_that_carry_the_most_heat": [{"branch": 3, "at": "q = (2/15, 0, 0)", "equivalent_wavevectors": 6, "frequency_cm-1": 19, "speed_km_per_s": 3.3, "lifetime_ps": 40, "percent_of_heat": 4.3}, {"branch": 3, "at": "q = (1/15, 1/15, 1/15)", "equivalent_wavevectors": 8, "frequency_cm-1": 16, "speed_km_per_s": 3.2, "lifetime_ps": 21, "percent_of_heat": 3.1}, {"branch": 1, "at": "q = (1/15, 1/15, 1/15)", "equivalent_wavevectors": 8, "frequency_cm-1": 9, "speed_km_per_s": 1.9, "lifetime_ps": 54, "percent_of_heat": 2.8}, {"branch": 2, "at": "q = (1/15, 1/15, 1/15)", "equivalent_wavevectors": 8, "frequency_cm-1": 9, "speed_km_per_s": 1.9, "lifetime_ps": 54, "percent_of_heat": 2.8}, {"branch": 3, "at": "q = (1/5, 1/15, 1/15)", "equivalent_wavevectors": 24, "frequency_cm-1": 30, "speed_km_per_s": 3.0, "lifetime_ps": 10.0, "percent_of_heat": 2.8}, {"branch": 3, "at": "q = (2/15, 2/15, 0)", "equivalent_wavevectors": 12, "frequency_cm-1": 26, "speed_km_per_s": 3.1, "lifetime_ps": 12, "percent_of_heat": 1.9}, {"branch": 2, "at": "q = (1/5, 1/5, 1/15)", "equivalent_wavevectors": 24, "frequency_cm-1": 22, "speed_km_per_s": 1.5, "lifetime_ps": 26, "percent_of_heat": 1.6}, {"branch": 3, "at": "q = (4/15, 2/15, 0)", "equivalent_wavevectors": 24, "frequency_cm-1": 39, "speed_km_per_s": 2.8, "lifetime_ps": 7.1, "percent_of_heat": 1.5}], "heat_capacity_weighted_anharmonic_linewidth_percent_of_frequency": 3.2, "cubic_forces_at_classical_thermal_displacements_percent_of_harmonic": 24, "four_phonon_percent_of_heat_carrying_phonons_scattering": 13, "tunnelling_percent_of_conductivity": 8}, "ground_state": {"method": "r²SCAN+rVV10", "program": "dft", "energy_above_hull_meV_per_atom": 79, "magnetic_order": "none"}, "notes_on_the_results": {"notes": ["The conductivity would be 15% higher without four-phonon scattering, and 1% lower in the relaxation-time approximation.", "Our own correction for the longest sound waves, which phono3py's mesh samples poorly, gives 7% of the conductivity.", "The grains' walls are taken to scatter every phonon. The conductivity in grains includes 0.09 W/(m K) of tunnelling, which was calculated again with the walls' scattering added to the modes' widths.", "Tunnelling isn't calculated again for the mean values without four-phonon scattering and with one isotope of each element, but is held at 0.09 W/(m K).", "By the fitted force constants, the lowest optical mode at Γ is 71 cm⁻¹, with 71% of its kinetic energy on Ag and 20% on As; and the lowest mode of the waves that double the cell, at X, is 39 cm⁻¹, moving the atoms mostly across the wavevector, with 54% of its kinetic energy on Ag, 34% on Ba and 13% on As. Under 40 cm⁻¹ the fit can be off by tens of cm⁻¹, and can hide a weak instability. A mode can be low because its atoms are heavy, so these shares needn't show which atom is held most loosely.", "A separate calculation of its harmonic spectrum, by frozen waves, found no imaginary mode at its own wavevectors.", "The remaining notes are on the crystal's structure and ground state.", "In r²SCAN+rVV10, a gap as narrow as this crystal's is often half the real one, or less."]}, "run_times": {"this_property": ["Drawing of randomly displaced supercells: 1 s on 4 vCPUs (Intel Xeon).", "r²SCAN+rVV10 single point, 44 runs: from 5 s (28 atoms, 2×2×2 k-mesh) to 30 s (32 atoms, 24 k-points) on 16 vCPUs, summing to 9.3 min.", "r²SCAN+rVV10 single point, 32 runs: from 7 s (16 atoms, 2×2×2 k-mesh) to 46 s (28 atoms, 6 k-points) on 4 vCPUs, summing to 12 min.", "r²SCAN DFPT permittivity and Born charges with their ground state (4 atoms, 7×7×7 k-mesh, 9×9×9 k-mesh for the density and further k-points of its own for the field's response): 37 s on 4 vCPUs (AMD EPYC).", "phono3py and FourPhonon, phonon Boltzmann transport with three-phonon scattering and randomly sampled four-phonon processes, after a fit of force constants to given forces (4 atoms, 3,375 three-phonon q-points): 89 s on 16 vCPUs (AMD EPYC).", "Together these used 3.7 vCPU-hours."]}}